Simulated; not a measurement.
{"property": "core-level binding energies and their shifts (XPS)", "surface": "bare W(110)", "species": "Pt(MeCp)Me3 (trimethyl(methylcyclopentadienyl)platinum), after a reaction on the surface. It is split into C8H13Pt (bonded to the surface's W) and CH3 (bonded to the surface's W). Within the adsorbate 3 Pt–C bonds opened.", "series": ["Core levels of the products of the adsorption of Pt(MeCp)Me3 on the close-packed faces of bare metals, changing the metal", "Core levels of the products of the adsorption of Pt(MeCp)Me3 on the metals, nitrides and oxides that meet in selective deposition, changing the surface"], "slab": "The slab was cut from the bulk crystal, with 4 atomic layers. The lowest 2 are held at the bulk's places. Here its cell has 64 W, Pt, 9 C and 16 H in all, on 1.13 nm², which makes 0.88 of the added species per nm².", "definition": "A binding energy is the energy that takes one electron out of that atom's core shell, with the other electrons relaxed and the nuclei held, as in the main line of an X-ray photoelectron spectrum (XPS). It counts from the Fermi level. For a shift from a gas, the clean face's work function is added. A shift is this line less the other, so that a positive one is a higher binding energy. Its initial-state part is the change in the depth of the shell's Kohn–Sham level without a hole, and its final-state part is the rest, which is negative where the hole is better screened. Satellites, multiplets and vibrations are left out.", "method": "Plane-wave PAW DFT in VASP 6.6.1, in r²SCAN, RPBE and PBEsol, all on that one structure, with a cutoff of 450 eV, real-space projectors, Gaussian smearing of 0.15 eV, a Γ-centred 3×3 mesh, and the Coulomb kernel cut off across the vacuum. The PAW files are W_sv_GW, Pt, C and H. Each energy is the difference of two self-consistent total energies, with and without the hole (ΔSCF). The hole is spherical and has no spin, and the rest of the core is frozen. The runs have no spin. The electron goes to the Fermi level. Our own classical correction, for a charge and its mirror image with the calculated dipole, takes out the repulsion of the hole's periodic images. Charges are Bader's, from critic2, and count the hole's own. They're only a rough guide to a shift, since a hole makes its atom's basin swell, and the border between two atoms of one element moves easily. So a species' gain of Bader electrons overstates what the hole draws from the slab, most of all where its atom is bonded to the surface. A bond here is a distance within about 0.4 Å of the sum of two covalent radii.", "scale": "The calculation gives only differences, so each functional is made to match one measured line of each element, which no shift depends on: Pt 4f7/2 at 71.07 eV from the Fermi level in platinum (as given by NIST Technical Note 1289); C 1s at 290.84 eV in CH4 gas (as given by Wang and Chong, 2025); W 4f7/2 at 31.4 eV from the Fermi level in tungsten (as given by the X-Ray Data Booklet).", "known_errors": "Our lab check was on faces of metals, clean and with atoms or small molecules. r²SCAN missed 19 measured shifts of the substrate's own top atoms by 0.07 eV on average, or 20% of their mean size (RPBE by 0.06 eV and PBEsol by 0.06 eV), and by 0.1 at most, and had the right sign in 15 of the 15 of 0.2 eV or more. It missed 34 binding energies by 0.20 eV on average, or 0.05% (RPBE by 0.26 eV and PBEsol by 0.27 eV), and by 0.7 at most. In a change of those from one species or surface to another it missed by 0.29 eV, or 23% of the changes' mean size. That met our own marks. It had no case like this one, with such a species on this sort of substrate, so these values' errors may be larger. A transition metal's own line in a compound is less sure: r²SCAN missed 6 measured shifts of Ti, Cr, Fe and Co between gases by 0.45 eV on average, or 18% (HSE06 by 0.30 eV). The scale of Pt is set in a metallic crystal, and carries over to other materials less well. On such scales r²SCAN's binding energies of gases were off from measurements by -0.1 to +0.1 eV for Sn, -1.2 to -0.3 eV for Ti, -1.1 to -0.3 eV for Cr, +0.3 to +0.4 eV for Fe and +0.2 to +0.9 eV for Co (at most 0.3%), and no other element was tested. A distance between such a line and another element's has that error too, and shifts between like compounds should be surer. On the molecules by which we chose the PAW files, r²SCAN's shifts differed on average from those of all-electron PySCF, whose whole core relaxes, by 0.03 eV for Pt (2%; 3 molecules; 0.05 eV in the final-state part alone), 0.05 eV for C (1%; 10 molecules; 0.03 eV in the final-state part alone) and 0.07 eV for W (1%; 4 molecules; 0.03 eV in the final-state part alone). In tests on Al, Cu or Ru, a line moved by 0.02 eV on average and 0.07 at most with the holes twice as far apart, at the same coverage (6 holes, in PBEsol); by 0.01 eV on average and 0.02 at most with a finer k-mesh (6 holes, in PBEsol); by 0.04 eV on average and 0.14 at most with a cutoff of 600 eV and exact projectors (6 holes, in r²SCAN). At the top of a tall species the holes' distance moved one by 0.11 eV. No thicker slab of a metal was tested. No shift of a surface species from a free molecule was checked against measurements, and such a one also has the error of the face's vacuum level. The lines are for this coverage, and include the field of the species in the other cells. In three PBEsol tests outside metals, a quarter of the coverage moved a line by 0.14 to 0.37 eV, or 14 to 27% of the species' change to the vacuum level. A line also depends on its structure: bonds 0.02 Å shorter moved one molecule's Hf 4f by 0.22 eV.", "not_calculated": "The lines of 3 further sorts of atom in or beside the species.", "substrate": {"about": "Its own lines are of a hole in a supercell of 64 atoms of the bulk crystal, at the slab's calculated lattice. The scales' crystals have lattices of their own, so even a pure metal's line can differ a little from the one that sets its scale.", "binding_energy_eV": {"W 4f7/2": {"r²SCAN": 31.39, "RPBE": 31.39, "PBEsol": 31.39}}, "clean_face's_work_function_eV": {"r²SCAN": 4.92, "RPBE": 4.68, "PBEsol": 4.92}, "work_function_with_the_species_in_r²SCAN_eV": 3.79}, "lines": [{"line": "Pt 4f7/2", "atom": "Pt1", "which_is": "Pt in C8H13Pt, bonded to 4 C, and to 4 W of the surface", "atoms_like_it_with_itself": 1, "bond_lengths_ang": {"C": [2.12, 2.15, 2.28, 2.31], "surface W": [2.65, 2.66, 2.83, 3.25]}, "height_over_the_clean_face's_outermost_heavy_atom_ang": 2.1, "binding_energy_eV": {"r²SCAN": 72.6, "RPBE": 72.45, "PBEsol": 72.37}, "shifts": [{"from": "free Pt(MeCp)Me3's Pt bonded to 8 C", "eV": {"r²SCAN": -1.48, "RPBE": -1.59, "PBEsol": -1.42}, "initial-state_part_in_r²SCAN_eV": 1.42, "final-state_part_in_r²SCAN_eV": -2.9}], "in_r²SCAN": {"bader_charge_without_and_with_the_hole_e": [-0.32, -0.27], "species'_gain_of_bader_electrons_with_the_hole": 0.9, "correction_for_the_hole's_images_already_included_eV": 0.0}}, {"line": "C 1s", "atom": "C2", "which_is": "C in CH3, bonded to 3 H, and to 3 W of the surface", "atoms_like_it_with_itself": 1, "bond_lengths_ang": {"H": [1.11, 1.11, 1.13], "surface W": [2.25, 2.37, 2.53]}, "height_over_the_clean_face's_outermost_heavy_atom_ang": 1.8, "binding_energy_eV": {"r²SCAN": 284.14, "RPBE": 284.2, "PBEsol": 284.25}, "shifts": [{"from": "free Pt(MeCp)Me3's C bonded to 3 H and Pt", "eV": {"r²SCAN": -0.22, "RPBE": -0.38, "PBEsol": -0.21}, "initial-state_part_in_r²SCAN_eV": 2.25, "final-state_part_in_r²SCAN_eV": -2.47}], "in_r²SCAN": {"bader_charge_without_and_with_the_hole_e": [-0.65, -1.32], "species'_gain_of_bader_electrons_with_the_hole": 0.69, "correction_for_the_hole's_images_already_included_eV": 0.0}}, {"line": "C 1s", "atom": "C3", "which_is": "C in C8H13Pt, bonded to H and 2 C, and to 2 W of the surface", "atoms_like_it_with_itself": 2, "bond_lengths_ang": {"H": [1.14], "C": [1.49, 1.5], "surface W": [2.22, 2.41]}, "height_over_the_clean_face's_outermost_heavy_atom_ang": 2.0, "binding_energy_eV": {"r²SCAN": 284.3, "RPBE": 284.35, "PBEsol": 284.47}, "shifts": [{"from": "free Pt(MeCp)Me3's C bonded to H, 2 C and Pt (the mean of 2 such atoms, at 289.99 eV in r²SCAN)", "eV": {"r²SCAN": -0.77, "RPBE": -0.89, "PBEsol": -0.73}, "initial-state_part_in_r²SCAN_eV": 1.66, "final-state_part_in_r²SCAN_eV": -2.43}], "in_r²SCAN": {"bader_charge_without_and_with_the_hole_e": [-0.4, -1.2], "species'_gain_of_bader_electrons_with_the_hole": 0.83, "range_of_the_like_atoms'_initial-state_shifts_from_this_one_eV": [0.0, 0.08], "correction_for_the_hole's_images_already_included_eV": 0.0}}, {"line": "C 1s", "atom": "C4", "which_is": "C in C8H13Pt, bonded to 3 H and Pt, and to W of the surface", "atoms_like_it_with_itself": 1, "bond_lengths_ang": {"H": [1.09, 1.1, 1.17], "Pt": [2.12], "surface W": [2.51]}, "height_over_the_clean_face's_outermost_heavy_atom_ang": 2.4, "binding_energy_eV": {"r²SCAN": 283.87, "RPBE": 283.94, "PBEsol": 284.0}, "shifts": [{"from": "free Pt(MeCp)Me3's C bonded to 3 H and Pt", "eV": {"r²SCAN": -0.49, "RPBE": -0.64, "PBEsol": -0.46}, "initial-state_part_in_r²SCAN_eV": 2.27, "final-state_part_in_r²SCAN_eV": -2.76}], "in_r²SCAN": {"bader_charge_without_and_with_the_hole_e": [-0.31, -1.1], "species'_gain_of_bader_electrons_with_the_hole": 0.71, "correction_for_the_hole's_images_already_included_eV": 0.0}}, {"line": "C 1s", "atom": "C5", "which_is": "C in C8H13Pt, bonded to 3 C and Pt", "atoms_like_it_with_itself": 1, "bond_lengths_ang": {"C": [1.46, 1.49, 1.5], "Pt": [2.31]}, "height_over_the_clean_face's_outermost_heavy_atom_ang": 2.9, "binding_energy_eV": {"r²SCAN": 284.5, "RPBE": 284.51, "PBEsol": 284.68}, "shifts": [{"from": "free Pt(MeCp)Me3's C bonded to 3 C and Pt", "eV": {"r²SCAN": -1.12, "RPBE": -1.26, "PBEsol": -1.08}, "initial-state_part_in_r²SCAN_eV": 1.49, "final-state_part_in_r²SCAN_eV": -2.61}], "in_r²SCAN": {"bader_charge_without_and_with_the_hole_e": [-0.1, -1.07], "species'_gain_of_bader_electrons_with_the_hole": 0.82, "correction_for_the_hole's_images_already_included_eV": -0.01}}, {"line": "C 1s", "atom": "C6", "which_is": "C in C8H13Pt, bonded to H, 2 C and Pt", "atoms_like_it_with_itself": 1, "bond_lengths_ang": {"H": [1.08], "C": [1.39, 1.46], "Pt": [2.28]}, "height_over_the_clean_face's_outermost_heavy_atom_ang": 3.7, "binding_energy_eV": {"r²SCAN": 284.37, "RPBE": 284.37, "PBEsol": 284.47}, "shifts": [{"from": "free Pt(MeCp)Me3's C bonded to H, 2 C and Pt (the mean of 2 such atoms, at 289.99 eV in r²SCAN)", "eV": {"r²SCAN": -0.7, "RPBE": -0.88, "PBEsol": -0.73}, "initial-state_part_in_r²SCAN_eV": 1.46, "final-state_part_in_r²SCAN_eV": -2.16}], "in_r²SCAN": {"bader_charge_without_and_with_the_hole_e": [-0.06, -1.23], "species'_gain_of_bader_electrons_with_the_hole": 0.87, "correction_for_the_hole's_images_already_included_eV": -0.01}}, {"line": "C 1s", "atom": "C7", "which_is": "C in C8H13Pt, bonded to 3 H and Pt", "atoms_like_it_with_itself": 1, "bond_lengths_ang": {"H": [1.09, 1.09, 1.09], "Pt": [2.15]}, "height_over_the_clean_face's_outermost_heavy_atom_ang": 3.8, "binding_energy_eV": {"r²SCAN": 283.24, "RPBE": 283.32, "PBEsol": 283.39}, "shifts": [{"from": "free Pt(MeCp)Me3's C bonded to 3 H and Pt", "eV": {"r²SCAN": -1.12, "RPBE": -1.25, "PBEsol": -1.08}, "initial-state_part_in_r²SCAN_eV": 1.05, "final-state_part_in_r²SCAN_eV": -2.17}], "in_r²SCAN": {"bader_charge_without_and_with_the_hole_e": [-0.16, -1.08], "species'_gain_of_bader_electrons_with_the_hole": 0.81, "correction_for_the_hole's_images_already_included_eV": -0.05}}, {"line": "C 1s", "atom": "C8", "which_is": "C in C8H13Pt, bonded to H and 2 C", "atoms_like_it_with_itself": 1, "bond_lengths_ang": {"H": [1.08], "C": [1.39, 1.45]}, "height_over_the_clean_face's_outermost_heavy_atom_ang": 3.1, "binding_energy_eV": {"r²SCAN": 283.61, "RPBE": 283.6, "PBEsol": 283.73}, "shifts": [{"from": "free Pt(MeCp)Me3's C bonded to H, 2 C and Pt (the mean of 2 such atoms, at 290.23 eV in r²SCAN, which lie from 290.20 to 290.27)", "eV": {"r²SCAN": -1.71, "RPBE": -1.88, "PBEsol": -1.7}, "initial-state_part_in_r²SCAN_eV": 1.31, "final-state_part_in_r²SCAN_eV": -3.02}], "in_r²SCAN": {"bader_charge_without_and_with_the_hole_e": [-0.08, -1.24], "species'_gain_of_bader_electrons_with_the_hole": 0.87, "correction_for_the_hole's_images_already_included_eV": 0.0}}, {"line": "W 4f7/2", "atom": "W9", "which_is": "surface W bonded to H and 10 W, and to C and Pt of the species", "atoms_like_it_with_itself": 1, "bond_lengths_ang": {"H": [2.03], "W": "2.69 to 3.35", "species C": [2.51], "species Pt": [2.66]}, "height_over_the_clean_face's_outermost_heavy_atom_ang": 0.1, "binding_energy_eV": {"r²SCAN": 31.35, "RPBE": 31.34, "PBEsol": 31.35}, "shifts": [{"from": "the substrate's own line", "eV": {"r²SCAN": -0.05, "RPBE": -0.05, "PBEsol": -0.04}, "initial-state_part_in_r²SCAN_eV": 0.09, "final-state_part_in_r²SCAN_eV": -0.14}], "in_r²SCAN": {"bader_charge_without_and_with_the_hole_e": [0.23, -0.35], "correction_for_the_hole's_images_already_included_eV": 0.0}}, {"line": "W 4f7/2", "atom": "W10", "which_is": "surface W bonded to 10 W, and to 2 C and Pt of the species", "atoms_like_it_with_itself": 1, "bond_lengths_ang": {"W": "2.72 to 3.23", "species C": [2.22, 2.36], "species Pt": [2.83]}, "height_over_the_clean_face's_outermost_heavy_atom_ang": 0.1, "binding_energy_eV": {"r²SCAN": 31.4, "RPBE": 31.4, "PBEsol": 31.4}, "shifts": [{"from": "the substrate's own line", "eV": {"r²SCAN": 0.01, "RPBE": 0.01, "PBEsol": 0.01}, "initial-state_part_in_r²SCAN_eV": 0.13, "final-state_part_in_r²SCAN_eV": -0.12}], "in_r²SCAN": {"bader_charge_without_and_with_the_hole_e": [0.47, -0.12], "correction_for_the_hole's_images_already_included_eV": 0.0}}, {"line": "W 4f7/2", "atom": "W11", "which_is": "surface W bonded to H and 10 W, and to C of the species", "atoms_like_it_with_itself": 3, "bond_lengths_ang": {"H": [2.12], "W": "2.70 to 3.17", "species C": [2.41]}, "height_over_the_clean_face's_outermost_heavy_atom_ang": 0.0, "binding_energy_eV": {"r²SCAN": 31.2, "RPBE": 31.21, "PBEsol": 31.21}, "shifts": [{"from": "the substrate's own line", "eV": {"r²SCAN": -0.2, "RPBE": -0.18, "PBEsol": -0.18}, "initial-state_part_in_r²SCAN_eV": -0.07, "final-state_part_in_r²SCAN_eV": -0.13}], "in_r²SCAN": {"bader_charge_without_and_with_the_hole_e": [0.13, -0.45], "range_of_the_like_atoms'_initial-state_shifts_from_this_one_eV": [-0.03, 0.07], "correction_for_the_hole's_images_already_included_eV": 0.0}}, {"line": "W 4f7/2", "atom": "W12", "which_is": "surface W bonded to 10 W, and to C and Pt of the species", "atoms_like_it_with_itself": 1, "bond_lengths_ang": {"W": "2.72 to 3.35", "species C": [2.53], "species Pt": [2.65]}, "height_over_the_clean_face's_outermost_heavy_atom_ang": 0.1, "binding_energy_eV": {"r²SCAN": 31.45, "RPBE": 31.44, "PBEsol": 31.44}, "shifts": [{"from": "the substrate's own line", "eV": {"r²SCAN": 0.06, "RPBE": 0.05, "PBEsol": 0.05}, "initial-state_part_in_r²SCAN_eV": 0.22, "final-state_part_in_r²SCAN_eV": -0.16}], "in_r²SCAN": {"bader_charge_without_and_with_the_hole_e": [0.3, -0.28], "correction_for_the_hole's_images_already_included_eV": 0.0}}], "agreement_of_the_functionals": {"shifts_whose_sign_they_agree_on": 9, "shifts_whose_sign_they_disagree_on": 0, "other_shifts_within_0.1_eV_of_zero_in_one_or_more": 3, "their_mean_span": "0.12 eV, or 18% of the shifts' mean size"}, "clean_face's_top_atoms'_binding_energies_in_r²SCAN_eV": ["W bonded to 10 W, 0.0 Å deep: 31.16", "W bonded to 14 W, 2.2 Å deep: 31.40"], "structure": {"about": "In Å, with z along the outward normal. The atoms with lines are numbered, and the rest of the species and the slab's nearest atoms follow.", "cell_ang": [[10.951, 0.0, 0.0], [-3.65, 10.325, 0.0], [0.0, 0.0, 22.0]], "atoms": ["Pt1 0.00 0.00 0.00", "C2 1.05 3.39 -0.38", "C3 2.88 -1.18 -0.19", "C4 -1.95 -0.77 0.29", "C5 2.16 -0.27 0.77", "C6 1.26 -1.13 1.53", "C7 -0.58 1.24 1.65", "C8 1.21 -2.40 0.94", "W9 -1.17 -1.23 -2.05", "W10 1.62 -1.16 -2.02", "W11 4.33 -1.12 -2.10", "W12 0.75 1.51 -2.05", "C 2.91 0.88 1.34", "C 2.16 -2.48 -0.14", "H 4.00 -1.26 -0.02", "H 2.29 1.52 1.98", "H 3.34 1.51 0.55", "H 3.76 0.52 1.94", "H 0.82 -0.87 2.48", "H 0.57 -3.21 1.25", "H 2.84 -3.40 -0.12", "H 0.26 3.97 0.14", "H 2.02 3.84 -0.02", "H 1.02 2.38 0.08", "H 0.30 1.70 2.11", "H -1.11 0.66 2.41", "H -1.24 2.02 1.27", "H -1.85 -1.43 1.16", "H -2.71 -0.01 0.48", "H -2.42 -1.53 -0.47", "W 2.53 -3.72 -2.12", "W 2.54 4.03 -2.11", "W -0.21 4.06 -2.12", "W -3.91 -1.14 -2.15", "W -0.27 -3.76 -2.18", "W 3.42 -2.42 -4.31", "W 1.61 2.75 -4.32", "W 5.28 0.15 -4.32", "W -2.05 -2.44 -4.33", "W 5.25 -3.69 -2.17", "W 3.48 1.48 -2.19", "W 0.68 -2.43 -4.29", "W -0.19 0.13 -4.26", "W 2.52 0.15 -4.29", "W -2.01 1.45 -2.11", "W -2.98 -3.76 -2.17", "W 6.16 -2.42 -4.31", "W -1.11 2.72 -4.28", "W -2.93 0.14 -4.28", "W 6.21 1.44 -2.15"]}, "run_times": ["the ground state of a slab in VASP, in PBEsol and then RPBE and then r²SCAN (90 atoms): 5,222 s on 16 vCPUs (AMD EPYC).", "a core hole of a slab in VASP, in PBEsol and then RPBE and then r²SCAN, 12 runs (90 atoms): 3,664 to 12,421 s each on 16 vCPUs (AMD EPYC, Intel Xeon)."]}